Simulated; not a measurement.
{"formula": "YPtAu", "space_group": "Cmcm", "property": "orbital make-up of the electronic states", "method": {"name": "r²SCAN, with Löwdin's projections of the states", "program": "our DFT code", "known_error": "In our tests on 61 crystals, our DFT code and VASP agreed within 0.05 eV on a centre and 1 point on a share nine times in ten, but another choice of orbitals often changes a share by 10 to 60% of itself, and typically moves a centre by 0.1 eV, or by 0.3 for an early metal's d and 0.7 for a metal's p."}, "notes": ["Our DFT code projects the states on free atoms' orbitals, made orthogonal by Löwdin's method, and our own script averages over energy, so counts and shares are approximate.", "A shell's centre is the mean energy of the middle 80% of its filled states, over all its element's atoms, and its marks are the means around their 10% and 90% points. Its count includes its share of the bonds, so a formally empty shell has one too.", "Energies are from the Fermi level, and states are counted down to −12 eV, or −17 for Y 4d. A shell may have gaps between its marks, so its centre is a mean and needn't be a level. Weight in a distant band can pull a mark far out, and the centre too.", "Densities of states are of both spins, and are converged to about 5%, except beside narrow peaks and in dips. Those at the Fermi level are averaged over about 0.1 eV, so beside a steep edge they take in its tail.", "The rest of the states lies in shells that aren't named, such as most elements' outer s, or in no orbital, as between the atoms. Most metals' empty p shells aren't projected on, so their neighbours' counts and shares take in part of that weight.", "The d shell of Y is wide enough to take in part of the neighbours' states, so its weight in the filled states and at the Fermi level can be too high.", "These states are calculated without spin–orbit coupling, which would split Au 5d and Pt 5d."], "structure": {"cell": {"a": 3.679, "b": 17.412, "c": 3.883}, "sites": [["Y", "4c", 0, 0.1136, 0.25], ["Pt", "4c", 0, 0.4474, 0.25], ["Au", "4c", 0, 0.2881, 0.25]], "relaxed_in": "r²SCAN", "starting_structure": "a calculated one from the Alexandria database"}, "values": {"filled_shells": {"Y 4d": {"electrons_per_atom": 2.0, "centre_eV": -3.0, "lower_mark_eV": -5.6, "upper_mark_eV": -0.5}, "Pt 5d": {"electrons_per_atom": 9.1, "centre_eV": -3.21, "lower_mark_eV": -4.9, "upper_mark_eV": -1.6}, "Au 5d": {"electrons_per_atom": 9.7, "centre_eV": -4.36, "lower_mark_eV": -5.5, "upper_mark_eV": -2.8}}, "states_at_the_fermi_level_per_eV_per_atom": 0.49, "mean_states_per_eV_per_atom_in_ranges_from_the_fermi_level": {"−1.5 to 0 eV": 0.44, "−0.3 to 0 eV": 0.44, "0 to 0.3 eV": 0.44, "0 to 1.5 eV": 0.39}, "shares_at_the_fermi_level_percent": {"Y 4d": 45, "Pt 5d": 14, "Au 5d": 3, "the rest": 38}, "states_at_the_fermi_level_per_eV_per_atom_of_its_element": {"Y 4d": 0.67, "Pt 5d": 0.2, "Au 5d": 0.043}}, "ground_state": {"method": "r²SCAN", "program": "our DFT code", "energy_above_hull_meV_per_atom": 33, "magnetic_order": "none"}, "notes_on_the_results": {"notes": ["Within 1.5 eV of the Fermi level the density of states, per eV and atom and averaged over about 0.1 eV, is highest (0.88) at −1.20 eV. Within 1.5 eV of the Fermi level it is lowest (0.24) at −0.60 eV."]}, "run_times": {"this_property": ["Our DFT code, r²SCAN single point with density of states (6 atoms, 900 k-points, 5,508-point k-mesh for the density of states): 28 s on 16 vCPUs (AMD EPYC)."]}}